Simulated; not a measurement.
{"formula": "EuPdCuP2", "space_group": "I-4m2", "property": "electric field gradients and quadrupole couplings", "method": {"name": "r²SCAN", "program": "dft", "known_error": "In our tests on 74 crystals, none a known magnet or with a U, 83 quadrupole couplings lay typically 10% from the measured ones, but small ones can be far off, and in four salts with nearly degenerate d orbitals Fe's Mössbauer splittings were mostly 1.6 to 3 times too large."}, "notes": ["The gradients are for atoms at rest. Vzz is the tensor's principal value of largest size. A coupling is the size of eQVzz/h, for the isotope's tabulated quadrupole moment Q (Stone, IAEA, INDC(NDS)-0833, 2021).", "Spin–orbit coupling is left out, which can move the gradients at and beside Eu. In our tests it moved some heavy elements' by next to nothing, and Bi's in Bi₂Se₃ by over half.", "We haven't compared a gradient at Eu with measurement, so the known error doesn't cover it.", "The gradients are those of the magnetic state, whose order, uneven filling of the orbitals or slight distortion can give a site a gradient or an asymmetry that the structure's symmetry forbids. Where it makes a site's atoms differ, the largest is given. An NQR line leaves out the hyperfine field of that order, which would split it.", "The remaining notes are on the crystal's structure and ground state.", "r²SCAN puts Eu's filled 4f levels too high, which narrows the gap of a compound of divalent Eu or closes it, and its volume can be 5% too small.", "r²SCAN can choose the wrong magnetic order in a metal."], "caution": "Some of these results are doubtful; see the notes after them.", "values": {"sites": {"Eu": {"Vzz_1e21_V_per_m2": -1.76, "asymmetry": 0.0, "isotope": "151Eu", "quadrupole_coupling_size_MHz": 38.4, "highest_NQR_line_MHz": 11.5}, "Pd": {"Vzz_1e21_V_per_m2": null}, "Cu": {"Vzz_1e21_V_per_m2": 0.31, "asymmetry": 0.0, "Vzz_axis": "along c", "isotope": "63Cu", "quadrupole_coupling_size_MHz": 1.66, "highest_NQR_line_MHz": 0.828}, "P": {"Vzz_1e21_V_per_m2": 7.5, "asymmetry": 0.05}}}, "structure": {"cell": {"a": 4.082, "c": 9.917}, "sites": [["Eu", "2a", 0, 0, 0], ["Pd", "2c", 0, 0.5, 0.25], ["Cu", "2d", 0, 0.5, 0.75], ["P", "4e", 0, 0, 0.3856]], "relaxed_in": "r²SCAN", "starting_structure": "a calculated one from the Open Quantum Materials Database"}, "ground_state": {"method": "r²SCAN", "program": "dft", "energy_above_hull_meV_per_atom": 0, "magnetic_order": "ferromagnetic", "kind_of_order_is_decided_in_this_method": false}, "notes_on_the_results": {"notes": ["In 10²¹ V/m², Vzz comes out as −0.23 (asymmetry 0.00) at Pd. That isn't given as a value, since it's what is left of large parts that cancel, on which our codes have disagreed.", "By Löwdin's projections, Cu's d orbitals hold 9.73 electrons, and dxy + dx²−y² − (dxz + dyz)/2 − dz² is +0.02, with z along the axis of Vzz. These counts move charge from anions to cations, so they compare only between sites with like neighbours, and to about 0.03 electron. A positive imbalance makes Vzz more positive, but uneven p orbitals, which aren't counted, often outweigh it.", "At Eu and P, a coarser mesh of k-points may change the gradient by up to a quarter, or by 0.04 × 10²¹ V/m² where it is small.", "The remaining notes are on the crystal's structure and ground state.", "The magnetic order is undecided, since the lowest states are too close to rank with confidence."]}, "run_times": {"this_property": ["r²SCAN single point with electric field gradients (5 atoms, 4,800 k-points, spin-polarised): 86 s on 16 vCPUs (Intel Xeon).", "r²SCAN single point with electric field gradients (5 atoms, 2,304 k-points, spin-polarised): 2.6 min on 4 vCPUs (Intel Xeon).", "r²SCAN single point (5 atoms, 1,152 k-points, spin-polarised): 74 s on 4 vCPUs (Intel Xeon).", "Together these used 38 vCPU-minutes."]}}